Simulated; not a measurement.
{"formula": "Bi2Ge2Te5", "space_group": "R3m", "property": "Bader charges", "method": {"name": "r²SCAN+rVV10, with Bader's analysis of the density", "program": "our DFT code", "known_error": "In our tests on over 100 crystals, our DFT code's and VASP's mean charges of an element differed by 0.01 e in the median, and by about 0.3 e at most, in perchlorates, where our DFT code's match a calculation with all the electrons."}, "notes": ["Sites are numbered by element in the order of the structure's list, and are given only where an element's atoms differ by 0.05 e or more.", "A Bader charge is not an oxidation state: in a salt it's usually smaller, and in an alloy it also counts how the atoms share the space.", "Our own script averages the atoms' charges, and gives any maximum of the density on a bond between two like atoms of a non-metal or metalloid to those atoms.", "The values leave out spin–orbit coupling.", "The remaining notes are on the crystal's structure and ground state.", "Without spin–orbit coupling, the gap in r²SCAN+rVV10 of a compound of Pb, Bi or Po can be far wider than the real one, as it is in PbTe and Bi₂Te₃.", "With spin–orbit coupling a gap in r²SCAN+rVV10 is usually too narrow, so it needn't be nearer the real one than the gap without."], "caution": "The crystal's structure or ground state is in some doubt; see the notes after the results.", "structure": {"cell": {"a": 4.264, "c": 54.364}, "sites": [["Bi", "3a", 0, 0, 0], ["Bi", "3a", 0, 0, 0.4108], ["Ge", "3a", 0, 0, 0.1944], ["Ge", "3a", 0, 0, 0.5936], ["Te", "3a", 0, 0, 0.1099], ["Te", "3a", 0, 0, 0.2999], ["Te", "3a", 0, 0, 0.5025], ["Te", "3a", 0, 0, 0.7045], ["Te", "3a", 0, 0, 0.9013]], "relaxed_in": "r²SCAN+rVV10", "starting_structure": "a calculated one from the Alexandria database"}, "values": {"mean_charges_e": {"Bi": 0.74, "Ge": 0.38, "Te": -0.45}, "charges_of_unlike_sites_e": {"Te1": -0.38, "Te2": -0.45, "Te3": -0.4, "Te4": -0.65, "Te5": -0.35}, "mean_basin_volumes_Å3": {"Bi": 26.8, "Ge": 21.8, "Te": 37.6}}, "ground_state": {"method": "r²SCAN+rVV10", "program": "our DFT code", "energy_above_hull_meV_per_atom": 48, "magnetic_order": "none"}, "notes_on_the_results": {"notes": ["The remaining notes are on the crystal's structure and ground state.", "Another structure of this formula, one from the Materials Project in space group P-3m1, lies 12 meV per atom below the crystal."]}, "run_times": {"this_property": ["Our DFT code, r²SCAN+rVV10 single point with Bader charges (9 atoms, 169 k-points): 38 s on 4 vCPUs (AMD EPYC)."]}}